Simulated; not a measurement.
{"formula": "NdPO4", "space_group": "P2_1/c", "property": "the electronic and static permittivities, Born charges and optical vibrations at Γ", "method": {"name": "the dielectric response, starting from the crystal as relaxed in r²SCANh", "program": "our DFT code", "run_in": "r²SCANh", "as_run": ["Our DFT code calculated the response to a field and the vibrations at Γ by perturbation theory in r²SCANh, for the relaxed crystal. The force constants come from a coarser k-mesh than usual, and are corrected by the change that r²SCAN shows between the two."], "by_quantity": ["birefringence: r²SCANh, of the electrons alone, at long wavelengths; in size", "refractive index: r²SCANh, of the electrons alone, at long wavelengths"], "in_general": "Perturbation theory gives the electronic permittivity and, except in most magnets, the Born charges. Where it can't take the ground state's functional, another stands in. Harmonic vibrations give the ions' part. Against measurements, r²SCAN's electronic permittivity was typically 5% off (HSE06's 2%), at worst 31% high or 66% low, and the top frequency 3%. Across 120 crystals, r²SCAN's static permittivity was typically 4% off below 20, and 21% above. Our DFT code gives the electrons' response and force constants. A repeat uses VASP. Our own scripts take slopes where runs give only forces or Berry phases, impose symmetry and sum rules, find the modes, and apply Gonze and Lee's formulas.", "caveats": ["Our PAW files hold the 4f electrons of Nd in the core, as those of a trivalent ion, so its 4f moments and levels are left out unless a method treats that shell by name."]}, "notes": ["Our DFT code calculated the response to a field and the vibrations at Γ by perturbation theory in r²SCANh, for the relaxed crystal. The force constants come from a coarser k-mesh than usual, and are corrected by the change that r²SCAN shows between the two."], "values": {"electronic_permittivity": 3.19, "static_permittivity": 10.5, "refractive_index": 1.787, "birefringence": 0.066, "lowest_optical_vibration_at_Γ_in_cm⁻¹": 89, "highest_vibration_at_Γ_without_the_longitudinal_shift_in_cm⁻¹": 1116, "highest_vibration_at_Γ_with_the_longitudinal_shift_in_cm⁻¹": 1195}, "structure": {"cell": {"a": 6.403, "b": 6.971, "c": 8.138, "beta": 126.22}, "sites": [["Nd", "4e", 0.1831, 0.1574, 0.2823], ["P", "4e", 0.3093, 0.6621, 0.1968], ["O", "4e", 0.1176, 0.6679, 0.6185], ["O", "4e", 0.1914, 0.5051, 0.2505], ["O", "4e", 0.3352, 0.6045, 0.0275], ["O", "4e", 0.4139, 0.2122, 0.1252]], "relaxed_in": "r²SCANh", "starting_structure": "a measured one from the Crystallography Open Database"}, "notes_on_the_results": {"notes": ["Electronic permittivity ε∞, with the ions held: 3.12 along b, and from 3.11 to 3.35 in the plane of a and c, with a mean of 3.19. Well below the gap and above the vibrations, the mean gives a refractive index of 1.787, and the birefringence is 0.066.", "Born charges in e, as means over directions: Nd +4.08, P +3.60 (principal values +3.29, +3.39 and +4.12), O1 −1.94 (principal values −2.55, −1.74 and −1.52), O2 −1.93 (principal values −2.81, −1.89 and −1.08), O3 −1.92 (principal values −2.69, −1.83 and −1.25), O4 −1.89 (principal values −2.68, −1.93 and −1.06).", "Static permittivity, with the ions free and the cell held: 9.41 along b, and from 9.94 to 12.2 in the plane of a and c, with a mean of 10.5. Of the 7.31 that the ions add to the mean, 1.37 comes from the vibration at 208 cm⁻¹ (kinetic energy 53% O and 41% Nd), 1.00 from that at 186 cm⁻¹ (68% O and 22% Nd) and 0.99 from that at 164 cm⁻¹ (71% O and 20% Nd). The lowest vibration that adds 0.1 or more is at 94 cm⁻¹ (82% Nd and 13% O), and adds 0.13. The polar vibrations' mean frequency, weighted by what each adds and taken over inverse squares, is 187 cm⁻¹.", "Optical vibrations at Γ, without the longitudinal shift, run from 89 to 1116 cm⁻¹, and number 69. The lowest one's kinetic energy is 73% Nd and 23% O, and the highest one's 58% O and 42% P. With the field that a long polar wave brings, the highest frequency in any direction is 1195 cm⁻¹."]}, "run_times": {"this_calculation": ["Our DFT code, r²SCANh DFPT Γ-point phonons with their ground state (24 atoms, 12 k-points): 20 min on 16 vCPUs (AMD EPYC).", "Our DFT code, r²SCAN DFPT Γ-point phonons with their ground state, 2 runs (24 atoms): 3.5 min (12 k-points) and 4.8 min (36 k-points) on 16 vCPUs (AMD EPYC).", "Our DFT code, r²SCANh single point (24 atoms, 12 k-points): 46 s on 16 vCPUs (Intel Xeon).", "Our DFT code, r²SCANh DFPT permittivity and Born charges with their ground state (24 atoms, 12 k-points): 5.7 min on 16 vCPUs (Intel Xeon).", "Together these used 9.2 vCPU-hours."]}}